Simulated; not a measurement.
{"formula": "La2ZnNiO6", "space_group": "C2/m", "property": "spin–orbit splittings at the band edges", "method": {"name": "r²SCAN with spin–orbit coupling", "program": "dft", "known_error": "In our tests on 11 semiconductors with no atom heavier than tellurium, r²SCAN's split-off energies were typically 5% under the measured ones (in Carrier and Wei, arXiv:cond-mat/0403409), while its gaps are usually too narrow, and its spin splittings have had only one test against measurement (Sakano et al., arXiv:1205.3005)."}, "notes": ["The bands, and so the gap, were made self-consistent with spin–orbit coupling, with no atom moved.", "The crystal has an inversion, which with time reversal keeps every level twofold, so no band's spins are split.", "Coordinates of k are in the reciprocal axes of the conventional cell.", "The remaining notes are on the crystal's structure and ground state.", "In a compound of low-spin Fe, Co or Ni without moments, the gap in r²SCAN+U can be too wide as well as too narrow."], "values": {"r²SCAN_gap_without_the_coupling_eV": 1.15, "r²SCAN_gap_with_the_coupling_eV": 1.15, "valence_top_at": "near k = (0.29, 0, −0.44)", "conduction_bottom_at": "zone-boundary point k = (1, 0, 0)", "valence_spin_splitting_meV": 0, "valence_spin_splitting_coefficient_α_eV_Å": 0, "conduction_spin_splitting_meV": 0, "conduction_spin_splitting_coefficient_α_eV_Å": 0}, "structure": {"cell": {"a": 9.423, "b": 5.426, "c": 5.522, "beta": 125.44}, "sites": [["La", "4i", 0.2491, 0, 0.7453], ["Zn", "2a", 0, 0, 0], ["Ni", "2d", 0, 0.5, 0.5], ["O", "4i", 0.2601, 0, 0.1945], ["O", "8j", 0.0357, 0.2581, 0.2974]], "relaxed_in": "r²SCAN+U (U = 2.4 eV on Ni)", "starting_structure": "a calculated one from the Alexandria database"}, "ground_state": {"method": "r²SCAN+U", "program": "dft", "energy_above_hull_meV_per_atom": 2, "magnetic_order": "none"}, "notes_on_the_results": {"notes": ["Without the coupling, neither edge is a threefold level that lies clear of the other bands, so no split-off energy is given."]}, "run_times": {"this_property": ["r²SCAN single point, 2 runs (10 atoms): 8 s (72 k-points) and 9 s (7×7×7 k-mesh) on 4 vCPUs (AMD EPYC).", "r²SCAN single point with band energies, 3 runs (10 atoms, 72 k-points): from 4 s (bands at 11 k-points) to 9 s (bands at 152 k-points) on 4 vCPUs (AMD EPYC), summing to 18 s.", "r²SCAN+SOC single point with band energies (10 atoms, 72 k-points, with a search for the band edges over many further k-points): 12 s on 16 vCPUs (AMD EPYC).", "Together these used 5.5 vCPU-minutes."]}}